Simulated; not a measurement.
{"formula": "Cs2AgFeCl6", "space_group": "Fm-3m", "property": "magnetocrystalline anisotropy and orbital moments", "method": {"name": "r²SCAN with spin–orbit coupling, in the projected form, by second variation", "program": "dft", "known_error": "On insulators with first-row d³ or high-spin d⁵ ions in our tests, it missed the measured anisotropy by up to 0.35 meV per magnetic atom. On eight of those in the DFT code, second variation missed by up to 0.13 meV, which was half of that crystal's measured value, and gave the wrong sign for one with a tiny anisotropy. r²SCAN has no unique form for spins that can tilt. On 60 random magnets with small cells, in the DFT code but with older PAW data and coarser k-meshes, the spin–orbit part in its multicollinear form, which we trust less, differed from the projected form's by a median of 21%, and had the other sign for 6. In the projected form, second variation came within 10% of self-consistent runs for 56 of the 58 of those that had both."}, "notes": ["The anisotropy is for 0 K, and includes the dipolar energy. We haven't tested the orbital moments against measurements.", "The remaining notes are on the crystal's structure and ground state.", "In our tests on five chlorides and bromides, the gap in r²SCAN with a U was up to 1.5 eV too narrow.", "r²SCAN+U+rVV10 can choose the wrong magnetic order, or give one to a crystal that really has none."], "caution": "Some of these results are doubtful; see the notes after them.", "values": {"anisotropy_constant_MJ_per_m3": -0.029, "anisotropy_energy_meV_per_magnetic_atom": -0.048, "easy_plane_at_right_angles_to": "c", "direction_is_clear_of_the_known_error": false, "orbital_moments_μB": {"spins along c": {"Ag": 0.006, "Fe": 0.029, "Cl": 0.002}, "spins along a": {"Ag": 0.001, "Fe": 0.028, "Cl": 0.002}}}, "structure": {"cell": {"a": 10.191}, "sites": [["Cs", "8c", 0.25, 0.25, 0.25], ["Ag", "4a", 0, 0, 0], ["Fe", "4b", 0.5, 0.5, 0.5], ["Cl", "24e", 0.2636, 0, 0]], "relaxed_in": "r²SCAN+U+rVV10 (U = 2.5 eV on Fe)", "starting_structure": "a calculated one from the Alexandria database"}, "ground_state": {"method": "r²SCAN+U+rVV10", "program": "dft", "energy_above_hull_meV_per_atom": 0, "magnetic_order": "antiferromagnetic"}, "notes_on_the_results": {"notes": ["In the calculated order, spins are opposed in 2/3 of the Fe–Fe pairs at 7.21 Å and in none at 10.19 Å. The real crystal's pattern can be another.", "Spin–orbit coupling is added to the collinear state by second variation. In r²SCAN the spin moments within atomic spheres are Fe ±3.94, Cl ±0.09 μB. This calculation leaves out the U, so its moments and gap differ from the ground state's. Without spin–orbit coupling, and on a rough k-mesh, the gap is about 0.7 eV.", "The spins come out lying in the plane at right angles to c. Along c they cost 0.048 meV per magnetic atom more, so K = −0.0288 MJ/m³, to within about 0.0003 from the k-points and their smearing. K is less than semilocal functionals usually miss by in an insulator, so which direction is easier isn't settled. The order has less symmetry than the crystal, and this is for the domain whose spins are reversed by the shortest step along [011] and kept by that along [110].", "In meV per magnetic atom, the energy along a less that along c is made of −0.0302 from spin–orbit coupling in second variation and −0.0174 from the dipolar fields between the atoms (without a sample's shape). Half the change in each element's spin–orbit energy is Cs +0.0006, Ag −0.0268, Fe −0.0285, Cl +0.0238. That splits what two elements cause together equally between them, and would add up to the first part if second order were exact.", "Orbital moments are means over a site's atoms, projected on orthogonalised (Löwdin) atomic orbitals, in second variation, and positive where parallel to the atom's spin.", "The dipolar part is summed over the spin density of the run without spin–orbit coupling. It leaves out each atom's field on itself, taking an atom to be all the points that lie nearest to it.", "In its projected form, r²SCAN sees the spin density only along the direction that is being tested, so a tilt of the spins away from that direction has no exchange field.", "The finest k-mesh has 256 points, with a smearing of 0.05 eV. The directions are compared by their free energies at that smearing. The PAW data and the cutoff, of 561 eV, are the defaults of the DFT code.", "The remaining notes are on the crystal's structure and ground state.", "In its magnetic order, a distortion strains the crystal by up to 0.5% and shifts atoms by up to 0.02 Å, which is averaged out in the structure that is given."]}, "run_times": {"this_property": ["r²SCAN single point (20 atoms, 32 k-points, spin-polarised): 24 s on 8 vCPUs (Intel Xeon).", "NumPy and SciPy, dipolar sum over the spin density: 17 s on 8 vCPUs (Intel Xeon).", "r²SCAN single point with force-theorem magnetic anisotropy, continued from the converged state, 2 runs (20 atoms, 32 k-points, spin-polarised): 97 s and 3.6 min (256-point k-mesh for the non-self-consistent bands) on 8 vCPUs (Intel Xeon).", "Together these used 47 vCPU-minutes."]}}